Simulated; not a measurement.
{"material": "amorphous N₅₅Si₄₅ at 2.443 g/cm³", "family": "covalent amorphous films", "design": {"base": "Si", "second": "N", "second_percent": 55, "third": null, "third_percent": 0, "fourth": null, "fourth_percent": 0, "packing": 81}, "nominal_atomic_percent": {"N": 55.0, "Si": 45.0}, "method": "One cell of this glass, which learned potentials quenched from the melt and DFT then relaxed. One cell's values scatter about the glass's. Springs hindered gas molecules from forming while it was hot, and where there is Si they also hinder any O from bonding to C or H. The density is an input. So fast a quench leaves far more dangling bonds than a real film has, and the composition may really crystallise or unmix. VASP then calculated the cells in r²SCAN+rVV10 at one k-point, without spin. A cell counts as relaxed if no force is over 0.15 eV/Å. A learned potential proposes how the ions follow a strain or a field, and directions in which it slides are pinned. That can leave one cell's modulus a fifth too high. The moduli are Voigt's averages, an upper bound. Neighbours are counted within 0.4 Å of the sum of their covalent radii but not across four-membered rings, and their means are over the atoms other than hydrogen. The mean bond length averages each kind of bond's median, and leaves out bonds to hydrogen. The formation energy is from the elements' crystals and molecules, whose runs had their own cutoff and k-meshes, with no correction. The electrons' responses are plain r²SCAN's. The spectrum is of independent electrons on a finer mesh, with the empty bands raised by HSE06's shift. The index is at 633 nm, from ε∞ in a finite field, with that spectrum's dispersion. A defect's absorption can pull a cell's index below √ε∞.", "check_against_measurements": {"summary": "Against measurements on deposited films, at their measured densities, this method's mean error, and its root-mean-square error in a change, were: Young's modulus 15% high and 31% (9 cases, and 4 with no value); index 31% high and 76% (10 cases, and 7 with no value); dielectric constant κ 4% low and 23% (13 cases, and 1 with no value). Over amorphous materials of all sorts, they were 1% high and 2% for 50 bond lengths, and 1% high and 13% for 53 coordination numbers. The index did no better than predicting no change. No formation energy or thermal conductivity was compared.", "properties": {"Young's modulus": {"bar": "missed, with an error in a change of 31%, against a bar of 22% and 143% for predicting no change", "least_change_taken_as_resolved": "37%"}, "dielectric constant κ": {"bar": "missed, with an error in a change of 23%, against a bar of 15% and 40% for predicting no change", "least_change_taken_as_resolved": "27%"}, "mean bond length": {"bar": "missed, with an error in a change of 2.7% among films, against a bar of 2% and 22% for predicting no change", "least_change_taken_as_resolved": "4%"}, "mean coordination number": {"bar": "missed, with an error in a change of 13% (15% among films), against a bar of 10% and 69% for predicting no change", "least_change_taken_as_resolved": "17%"}}, "failed": {"refractive index": "an error in a change of 76%, against a bar of 3.5% and 18% for predicting no change"}}, "atoms_in_the_cell": {"N": 54, "Si": 44}, "density_g_per_cm3": 2.443, "youngs_modulus_gpa": 186.076, "mean_coordination": 3.449, "mean_bond_length_angstrom": 1.79, "formation_energy_ev_per_atom": -0.921, "pressure_gpa": -5.863, "static_dielectric_constant": 7.497, "refractive_index": 2.041, "bulk_modulus_gpa": 109.537, "shear_modulus_gpa": 76.456, "electronic_dielectric_constant": 3.9, "hse06_gap_between_levels_at_gamma_ev": 1.243, "failures": [], "structure_from_the_learned_potential": {"cubic_cell_side_angstrom": 11.063, "positions_angstrom": {"N": [[6.405, 7.479, 9.934], [8.831, 8.301, 5.612], [9.091, 7.325, 9.577], [3.17, 2.167, 5.55], [5.133, 0.518, 4.439], [2.71, 8.83, 0.69], [1.833, 2.687, 1.101], [5.166, 2.411, 8.519], [1.589, 5.403, 0.959], [0.172, 7.857, 1.799], [0.243, 0.454, 9.846], [7.41, 3.741, 7.38], [5.053, 10.632, 9.487], [7.74, 5.031, 10.248], [7.291, 7.714, 3.525], [0.461, 10.605, 1.644], [8.056, 7.681, 1.116], [3.345, 3.867, 10.247], [6.797, 0.965, 6.642], [6.507, 5.307, 1.915], [4.784, 8.15, 7.884], [9.473, 0.054, 6.273], [9.902, 5.762, 0.682], [10.664, 3.904, 2.823], [5.639, 9.726, 2.264], [7.508, 10.608, 4.387], [4.474, 2.739, 2.897], [10.449, 9.162, 8.068], [6.805, 1.231, 2.015], [0.731, 7.504, 10.196], [2.663, 9.375, 3.051], [9.9, 9.363, 10.973], [4.129, 0.042, 7.137], [8.385, 3.438, 1.444], [5.782, 3.171, 5.537], [7.56, 5.495, 4.952], [0.259, 2.166, 5.089], [5.861, 3.229, 0.095], [7.628, 6.432, 7.625], [2.442, 9.503, 8.985], [8.519, 2.608, 4.936], [1.306, 0.392, 7.08], [2.151, 3.923, 3.511], [5.411, 5.158, 8.86], [4.948, 7.484, 1.842], [0.418, 10.554, 4.444], [2.197, 1.135, 3.329], [3.425, 6.79, 10.015], [2.732, 1.287, 9.338], [7.592, 9.156, 7.789], [9.322, 9.529, 2.819], [9.41, 1.09, 0.284], [9.639, 1.259, 2.958], [3.971, 1.389, 0.77]], "Si": [[6.552, 8.184, 2.009], [10.047, 2.596, 3.985], [1.184, 4.024, 2.031], [2.16, 10.636, 4.119], [7.572, 6.996, 5.986], [2.793, 2.295, 10.738], [4.38, 0.903, 8.8], [4.707, 2.177, 4.641], [5.013, 6.888, 9.204], [8.13, 0.854, 5.52], [10.585, 10.858, 0.188], [7.134, 4.247, 0.585], [0.353, 6.605, 0.608], [3.097, 5.396, 11.058], [0.044, 0.463, 5.87], [10.495, 10.802, 3.031], [7.429, 3.883, 5.587], [4.942, 3.722, 9.629], [8.32, 9.01, 4.139], [10.381, 8.41, 9.543], [6.213, 2.517, 7.169], [9.184, 9.414, 7.027], [2.785, 0.496, 6.156], [4.001, 8.956, 1.936], [9.393, 4.764, 2.023], [5.455, 2.082, 1.311], [4.147, 9.625, 8.528], [8.537, 1.718, 1.644], [6.278, 11.04, 3.202], [3.833, 4.393, 3.315], [2.991, 1.849, 2.083], [10.134, 1.835, 9.892], [4.853, 5.816, 1.694], [1.855, 2.449, 4.467], [2.32, 8.191, 10.161], [7.144, 5.06, 8.51], [9.584, 8.553, 1.418], [5.619, 10.871, 6.048], [1.56, 0.041, 8.815], [1.409, 9.121, 1.792], [8.471, 6.498, 10.888], [7.629, 7.777, 8.819], [7.675, 5.964, 3.232], [6.122, 8.68, 6.801]]}}, "structure_relaxed_by_dft": {"cubic_cell_side_angstrom": 11.063, "positions_angstrom": {"N": [[6.408, 7.49, 9.942], [8.84, 8.299, 5.613], [9.095, 7.334, 9.567], [3.17, 2.155, 5.563], [5.132, 0.509, 4.443], [2.714, 8.827, 0.682], [1.817, 2.675, 1.104], [5.167, 2.396, 8.527], [1.598, 5.396, 0.962], [0.189, 7.859, 1.801], [0.228, 0.47, 9.844], [7.395, 3.753, 7.375], [5.041, 10.608, 9.494], [7.748, 5.035, 10.256], [7.294, 7.717, 3.5], [0.474, 10.616, 1.653], [8.066, 7.69, 1.099], [3.342, 3.86, 10.241], [6.794, 0.969, 6.635], [6.519, 5.308, 1.92], [4.777, 8.142, 7.865], [9.467, 0.055, 6.266], [9.909, 5.77, 0.695], [10.665, 3.912, 2.84], [5.641, 9.731, 2.255], [7.503, 10.607, 4.396], [4.462, 2.753, 2.898], [10.451, 9.204, 8.079], [6.803, 1.244, 2.034], [0.729, 7.493, 10.193], [2.673, 9.383, 3.046], [9.925, 9.365, 10.981], [4.134, 0.023, 7.141], [8.393, 3.441, 1.453], [5.779, 3.17, 5.527], [7.566, 5.511, 4.947], [0.256, 2.153, 5.093], [5.859, 3.234, 0.094], [7.619, 6.438, 7.635], [2.431, 9.491, 8.981], [8.514, 2.617, 4.943], [1.304, 0.386, 7.079], [2.155, 3.916, 3.519], [5.425, 5.163, 8.877], [4.95, 7.493, 1.832], [0.423, 10.559, 4.451], [2.206, 1.13, 3.346], [3.429, 6.781, 10.009], [2.721, 1.272, 9.342], [7.584, 9.16, 7.772], [9.327, 9.533, 2.827], [9.411, 1.09, 0.294], [9.638, 1.267, 2.966], [3.965, 1.395, 0.777]], "Si": [[6.568, 8.201, 1.977], [10.042, 2.6, 4.001], [1.171, 4.017, 2.029], [2.155, 10.628, 4.124], [7.569, 7.005, 6.001], [2.778, 2.286, 10.736], [4.375, 0.887, 8.809], [4.701, 2.163, 4.652], [5.029, 6.893, 9.196], [8.133, 0.862, 5.516], [10.593, 10.867, 0.202], [7.139, 4.238, 0.584], [0.364, 6.606, 0.613], [3.087, 5.388, 11.043], [0.035, 0.463, 5.875], [10.498, 10.814, 3.035], [7.433, 3.895, 5.589], [4.945, 3.721, 9.63], [8.32, 9.008, 4.141], [10.381, 8.42, 9.541], [6.213, 2.515, 7.177], [9.184, 9.414, 7.025], [2.787, 0.498, 6.172], [4.004, 8.962, 1.924], [9.4, 4.765, 2.028], [5.459, 2.072, 1.295], [4.135, 9.613, 8.516], [8.541, 1.72, 1.649], [6.281, 11.042, 3.204], [3.803, 4.378, 3.263], [2.976, 1.838, 2.089], [10.05, 1.769, 9.836], [4.877, 5.826, 1.699], [1.85, 2.443, 4.481], [2.314, 8.185, 10.157], [7.164, 5.066, 8.52], [9.598, 8.557, 1.429], [5.631, 10.858, 6.048], [1.537, 0.025, 8.813], [1.412, 9.128, 1.789], [8.484, 6.505, 10.879], [7.628, 7.797, 8.822], [7.683, 5.976, 3.227], [6.124, 8.666, 6.788]]}}, "run_times": ["melt and quenches on learned NEPs in LAMMPS, and an anneal on PET-MAD-S 1.6, 6 runs (98 to 102 atoms): 5,099 to 6,906 s each on 4 vCPUs (AMD EPYC).", "r²SCAN+rVV10 relaxation in VASP, 6 runs (98 to 102 atoms): 384 to 2,492 s each on 16 vCPUs (AMD EPYC, Intel Xeon).", "r²SCAN response to a field in VASP, 4 runs (98 to 102 atoms): 1,297 to 2,173 s each on 16 vCPUs (AMD EPYC, Intel Xeon).", "r²SCAN response to a field in VASP (again, by damped steps, as the Born charges had missed their sum rule), 4 runs (98 to 102 atoms): 1,870 to 5,010 s each on 16 vCPUs (AMD EPYC, Intel Xeon).", "r²SCAN+rVV10 force constants in VASP, 4 runs (98 to 102 atoms): 773 to 869 s each on 16 vCPUs (AMD EPYC).", "r²SCAN+rVV10 elastic constants in VASP, 6 runs (98 to 102 atoms): 770 to 1,248 s each on 16 vCPUs (AMD EPYC, Intel Xeon).", "HSE06 levels in VASP, 4 runs (98 to 102 atoms): 92 to 218 s each on 16 vCPUs (AMD EPYC, Intel Xeon).", "r²SCAN optical spectrum in VASP, 4 runs (98 to 102 atoms): 347 to 446 s each on 16 vCPUs (AMD EPYC, Intel Xeon)."]}